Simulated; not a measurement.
{"formula": "Rb2ErInI6", "space_group": "R-3", "property": "effective masses", "method": {"name": "r²SCAN+rVV10 without spin–orbit coupling or phonons, as the bare bands' conductivity masses, averaged over each edge's carriers at 300 K", "program": "Our DFT code and BoltzTraP2 26.3.1", "known_error": "We have no test with 4f electrons in the core, and in our tests against HSE06 with spin–orbit coupling, r²SCAN's mean masses were 8% off for the electrons of 12 semiconductors and 13% off for the holes of nine, which were mostly too light."}, "notes": ["A carrier's mass is the harmonic mean over directions.", "The distance to the next band is the least at one k-point, among the states within 0.1 eV of the edge.", "Spin–orbit coupling on its heavy atoms can change the masses markedly.", "Real 4f levels, which are left out, can lie within the gap, and then take the place of a band edge.", "Coordinates of k are in the reciprocal axes of the conventional cell.", "The remaining notes are on the crystal's structure and ground state.", "Er is calculated as trivalent, with its 4f electrons held in the core, so their moment and levels are left out. Its PAW file is pslibrary's, regenerated with an added f projector that was set by agreement with VASP.", "The gap in r²SCAN+rVV10 is usually too narrow, but the 4f levels that are left out, above all Pr's and Tb's, can really lie inside a wide gap, and make the real one narrower still.", "With spin–orbit coupling a gap in r²SCAN+rVV10 is usually too narrow, so it needn't be nearer the real one than the gap without.", "The ground state's values with spin–orbit coupling are our DFT code's without it, plus the changes that VASP finds in r²SCAN, since our DFT code can't add it with our PAW files that hold 4f electrons in the core."], "caution": "The crystal's structure or ground state is in some doubt; see the notes after the results.", "values": {"electron_mass_mₑ": 0.76, "electron_masses_by_direction_mₑ": {"in the ab plane": 0.68, "along c": 1.0}, "electron_density_of_states_mass_mₑ": 1.6, "effective_density_of_conduction_states_at_300_K_per_cm3": 5.3e+19, "conduction_bottom_at": "zone-boundary point k = (0, 0, 1.5)", "distance_to_the_next_conduction_band_eV": 0.29, "hole_mass_mₑ": 1.3, "hole_masses_by_direction_mₑ": {"in the ab plane": 1.3, "along c": 1.3}, "hole_density_of_states_mass_mₑ": 2.7, "effective_density_of_valence_states_at_300_K_per_cm3": 1.1e+20, "valence_top_at": "zone-boundary point k = (0.5, 0, 0.5)", "distance_to_the_next_valence_band_eV": 0.8}, "structure": {"cell": {"a": 8.944, "c": 19.694}, "sites": [["Rb", "6c", 0, 0, 0.2419], ["Er", "3a", 0, 0, 0], ["In", "3b", 0, 0, 0.5], ["I", "18f", 0.0352, 0.4232, 0.753]], "relaxed_in": "r²SCAN+rVV10", "starting_structure": "a calculated one from the Alexandria database"}, "ground_state": {"method": "r²SCAN+rVV10", "program": "our DFT code", "energy_above_hull_meV_per_atom": 34, "magnetic_order_without_4f_moments": "none"}, "notes_on_the_results": {"notes": ["The remaining notes are on the crystal's structure and ground state.", "The crystal's relaxation moved far from the starting structure.", "The crystal's relaxation began in space group R3 with 10 atoms in the primitive cell, and ended within 0.03 Å of the higher symmetry of space group R-3.", "The ground state's band edges weren't searched for again with spin–orbit coupling, so its gap with that may be too wide."]}, "run_times": {"this_property": ["Our DFT code, r²SCAN+rVV10 single point with band energies (10 atoms, 3×3×3 k-mesh, bands at 23 k-points): 41 s on 4 vCPUs (Intel Xeon).", "Our DFT code, r²SCAN+rVV10 single point with band energies, 5 runs (10 atoms, 3×3×3 k-mesh): from 34 s (bands at 172 k-points) to 76 s (bands at 320 k-points) on 16 vCPUs (Intel Xeon), summing to 4.2 min.", "BoltzTraP2, band interpolation and Boltzmann transport (10 atoms, 4 bands, 668 irreducible k-points): 12 s on 4 vCPUs (Intel Xeon).", "Together these used 70 vCPU-minutes."]}}